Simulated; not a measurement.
{"formula": "BaGa2O4", "space_group": "C2", "property": "refractive index and optical absorption", "method": {"name": "r²SCAN by independent particles, moved to HSE06's gap, without excitons, local fields, phonons or spin–orbit coupling", "program": "dft", "known_error": "In our tests on 54 crystals with direct gaps over 1.2 eV, it missed the refractive index measured below the gap by 3% on average, while Abbe numbers were about a quarter too high, and absorption near the edge was often only half the measured."}, "notes": ["The remaining notes are on the crystal's structure and ground state.", "The gap in r²SCAN is typically 20 to 30% too narrow, by our tests."], "values": {"refractive_index_at_long_wavelengths": 1.71, "electronic_permittivity": 2.91, "refractive_index_at_589_nm": 1.73, "refractive_index_at_589_nm_by_polarisation": {"at 26° from c": 1.71, "along b": 1.71, "at 31° from a": 1.77}, "birefringence_at_long_wavelengths": 0.051, "birefringence_at_589_nm": 0.052, "abbe_number": 40, "onset_of_direct_absorption_at_1_per_μm_eV": 4.82, "onset_above_band_gap_eV": 0.05, "onset_of_direct_absorption_at_10_per_μm_eV": 5.61, "direct_absorption_at_589_nm_per_μm": 0, "efficiency_of_an_ideal_solar_cell_0.5_μm_thick_by_direct_absorption_percent": 0.0}, "structure": {"cell": {"a": 5.501, "b": 10.366, "c": 8.57, "beta": 95.6}, "sites": [["Ba", "2a", 0, 0, 0], ["Ba", "2b", 0, 0.0782, 0.5], ["Ga", "4c", -0.0052, 0.7412, 0.3113], ["Ga", "4c", 0.0647, 0.319, 0.1838], ["O", "2a", 0, 0.4062, 0], ["O", "2b", 0, 0.6568, 0.5], ["O", "4c", 0.166, 0.9026, 0.7097], ["O", "4c", 0.1878, 0.2616, 0.7172], ["O", "4c", 0.2499, 0.6655, 0.8245]], "relaxed_in": "r²SCAN", "starting_structure": "a calculated one from the Alexandria database"}, "ground_state": {"method": "r²SCAN", "program": "dft", "energy_above_hull_meV_per_atom": 129, "magnetic_order": "none"}, "notes_on_the_results": {"notes": ["Every transition is moved up by 1.09 eV, which makes the least direct gap 4.77 eV, as in HSE06. That is also its band gap.", "The transition across r²SCAN's least direct gap, at Γ, is allowed: its Kane energy 2|p|²/m is 1.20 eV, as a mean over polarisations. Another strong transition lies only 0.04 eV higher, and isn't counted.", "Some polarisation reaches 1 per μm at 4.78 eV, and at 4.98 eV all of them do, a spread of 0.20 eV. The first polarisation lies at 8° from c and the last nearly perpendicular to the bc plane, 89° apart.", "Up to 12 eV, the mean ε₂, smoothed by 0.1 eV, has a peak of 2.9 at 8.8 eV.", "The onsets share the error of HSE06's gap. In our tests on crystals other than halides to which it gave 4 to 6 eV, HSE06 missed 14 measured band gaps by 0.4 eV on average, nearly always too narrow, and 28 edges of absorption by as much, either way.", "The remaining notes are on the crystal's structure and ground state.", "The crystal lies 129 meV per atom above another structure of this formula, one built by analogy with a form of BaFe₂O₄, in space group Cmc2_1."]}, "run_times": {"this_property": ["HSE06 single point with band energies (14 atoms, 24 k-points, bands at 2 k-points): 21 s on 16 vCPUs (AMD EPYC).", "r²SCAN single point with independent-particle optics (14 atoms, 75 k-points, 119 bands, k·p interpolation between the k-points): 63 s on 4 vCPUs (AMD EPYC).", "r²SCAN single point with independent-particle optics (14 atoms, 75 k-points, 1 k-point for the optics, 37 empty bands): 29 s on 4 vCPUs (AMD EPYC).", "Together these used 12 vCPU-minutes."]}}